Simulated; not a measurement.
{"formula": "Zn4GaAl4", "space_group": "I4/mmm", "property": "relaxed structure and formation energy", "method": {"name": "r²SCAN", "program": "dft", "known_error": "On alloys and other crystals with few anions or none in our tests, it missed measured formation enthalpies by 0.05 eV per atom and volumes by 1.5% on average. Its competing phases and elements may have used any of our builds. Put on one zero, their energies agreed within 0.13 meV per atom in nine of ten, but about one magnetic run in fifty ended in another state."}, "notes": ["A learned potential took the relaxation's first steps, and DFT finished it. No distortion of lower symmetry was looked for, except any that an order of spins or orbitals brings, so the crystal may be unstable against one.", "The hull is built from a list of measured and predicted phases of these elements, in the same method. Most of those were relaxed by a learned potential and then loosely by DFT, which in a few left the potential's cell as it was.", "The states at the Fermi level are averaged over about 0.1 eV.", "The formation energy is relative to hcp Zn, α-Ga and fcc Al.", "Our list of phases has no other structure of this formula, so none was compared."], "values": {"formation_energy_eV_per_atom": 0.059, "energy_above_hull_meV_per_atom": 59, "cohesive_energy_eV_per_atom": 2.51, "band_gap_eV": 0.0, "states_at_fermi_level_per_eV_per_atom": 0.36, "unenhanced_sommerfeld_coefficient_mJ_per_K2_per_mol_of_atoms": 0.85, "density_g_per_cm3": 5.23, "volume_Å3_per_atom": 15.5, "magnetic_order": "none", "dimensions_of_bonding": 3, "is_polar": false, "nearest_neighbours_Å": {"Zn–Zn": 2.71, "Al–Al": 2.76, "Ga–Al": 2.81}, "neighbours": {"Zn": "5 Zn (1 at 2.71 and 4 at 2.75 Å), 6 Al (2 at 2.78 and 4 at 2.82 Å) and 1 Ga at 2.85 Å [cuboctahedron]", "Ga": "8 Al at 2.81 Å and 4 Zn at 2.85 Å [cuboctahedron]", "Al": "4 Al (2 at 2.76 and 2 at 2.83 Å), 6 Zn (2 at 2.78 and 4 at 2.82 Å) and 2 Ga at 2.81 Å [cuboctahedron]"}, "shortest_distances_of_other_pairs_Å": {"Ga–Ga": 3.95}, "lowest_mixture_of_other_formulas": [{"formula": "Al", "share_of_atoms": 0.444}, {"formula": "Zn", "share_of_atoms": 0.444}, {"formula": "Ga", "share_of_atoms": 0.111}], "energy_above_that_mixture_meV_per_atom": 59}, "structure": {"cell": {"a": 8.401, "c": 3.952}, "sites": [["Zn", "8i", 0.3388, 0, 0], ["Ga", "2a", 0, 0, 0], ["Al", "8h", 0.3313, 0.3313, 0]], "relaxed_in": "r²SCAN", "before_relaxation": {"source": "a calculated one from the Alexandria database", "space_group": "I4/mmm", "cell": {"a": 8.432, "c": 4.112}, "sites": [["Zn", "8i", 0.3371, 0, 0], ["Ga", "2a", 0, 0, 0], ["Al", "8h", 0.3316, 0.3316, 0]]}}, "notes_on_the_results": {"notes": ["No lower state came from starting with parallel spins."]}, "run_times": {"relaxation_and_ground_state": ["The learned potential PET-MAD, first guess at the structure, which DFT may not use (9 atoms): 11 s on 4 vCPUs (AMD EPYC).", "r²SCAN single point, 5 runs (9 atoms): from 8 s (320 k-points, light settings) to 12 s (648 k-points) on 4 vCPUs (AMD EPYC), summing to 51 s.", "r²SCAN relaxation (9 atoms, 320 k-points, 4 steps): 14 s on 4 vCPUs (AMD EPYC).", "r²SCAN relaxation (9 atoms, 648 k-points, 5 steps): 9 s on 16 vCPUs (AMD EPYC).", "r²SCAN single point with band energies (9 atoms, 320 k-points, bands at 150 k-points): 16 s on 4 vCPUs (AMD EPYC).", "Together these used 8.5 vCPU-minutes."]}}